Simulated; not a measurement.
{"fragment": "Ir(CH3CH(CH2)CH3)(CO)3", "formula": "IrC7H9O3", "abbreviations": {"CH3CH(CH2)CH3": "isobutyl, C4H9"}, "face": "IrAl(110)", "about": "Part of a network of reactions for the thermal atomic layer deposition of IrAl on itself. The slab was cut from the crystal at rev-vdW-DF2's lattice (a = 3.006 Å), and is 6.5 Å thick, with its lowest 50% of atoms held and Al and Ir outermost. In rev-vdW-DF2 it had the lowest surface energy, by only 1 to 3%, of 8 endings of 5 low-index faces that aren't polar, each in its smallest cell, at chemical potentials midway between those of the film's equilibria with its two neighbouring solids. In rev-vdW-DF2's tests of this slab with Cl, CO and an adatom, a finer k-mesh than the energies' moved an energy of adsorption by up to 0.04 eV (2.2%), a wider cell (where the site was the same) by 0.02 eV (1.0%), and more held layers by 0.08 eV (4.1%), where the percentages are of those energies' mean size.", "method": "Plane-wave PAW DFT. rev-vdW-DF2 made the structures and vibrations, from starts that learned potentials proposed, and r²SCAN+rVV10, optB88-vdW and RPBE are single points on those structures. optB88-vdW is close kin to rev-vdW-DF2, so their agreement shows little, and RPBE has no dispersion, so it binds large fragments too weakly. A star marks what is adsorbed. Each fragment is alone in its cell on a clean face, where a film that grows is crowded and rough. Energies are electronic, with no zero-point energy unless they say so. The slab is Al56Ir56, with its lowest 56 atoms held, in a cell of 1.79 nm² by 27.5 Å, with a dipole correction. Its k-mesh is 2×2 shifted for structures and 2×2 shifted for energies, which are extrapolated from a Gaussian smearing of 0.2 eV. Each energy had a search for lower electronic states. rev-vdW-DF2's also tested for a magnet, and the other methods have spin only where it found one. Free molecules and solids were relaxed in rev-vdW-DF2 too, in cells and meshes of their own, and each method has one cutoff for them and the slab. Atoms count as bonded within 1.22 times the sum of their covalent radii plus 0.1 Å, and hollows of different stacking aren't told apart. Wavenumbers are with the slab held still, so by the reduced mass the stretch of a bond to one of its atoms is too low, by up to about half where that atom is much the lighter.", "search": "The learned potential PET-MAD relaxed 112 starts, which were made by docking it at random sites. It then tried 96 changes to the lowest. Another learned potential relaxed 144 more starts. DFT relaxed 6 of the proposed structures. Its state came from none of those searches' starts, but from a second search or a saddle's descent.", "known_errors": ["Against 9 binding energies of H, O and small molecules on Ru, Rh and Ir, derived from measurements, the mean absolute error was 0.33 eV (29% of the mean size) in rev-vdW-DF2, 0.49 (43%) in r²SCAN+rVV10, 0.33 (29%) in optB88-vdW and 0.29 (25%) in RPBE. In rev-vdW-DF2, all of them were too strong. RPBE's error is mostly that of NH₃ and two alkanes, which it binds too weakly or not at all. In rev-vdW-DF2, 7 differences between them of over 0.2 eV (0.61 on average) were 25% off, and 100% had the right sign. So rev-vdW-DF2 missed our pass mark (0.2 eV and 25%, with differences under 50% off and 85% right in sign). Trends between faces are barely tested. No measured case had a halogen, a precursor or a large ligand, or was on Mo or a compound.", "In all 26 whole reactions that were checked against tabulated enthalpies (of metal halides, carbonyls and RuO₄), all four methods put the way from the gaseous precursor to the film too far uphill, by a mean 1.6 to 1.9 eV a molecule (47% to 57% of the mean size). Their spread doesn't show this error, and how it's shared among the steps is unknown.", "A random 75 early fragments were searched again, about three times as hard and from another seed. In rev-vdW-DF2 that found a state over 0.1 eV lower (3% of a mean formation energy) in 6 of them, by at most 0.8 eV. The larger ones among them had had about 50 to 65 starts on PET-MAD, where later ones have 112."], "first_starts_that_became_something_else_on_PET-MAD": {"Ir(CH3CH(CH2)CH3)(CO)2* + CO*": 46, "Ir(CH3CH(CH2)CH3)(CO)* + 2 CO*": 1}, "formation_energy_eV": {"reaction": "Ir(solid) + 7 CH4(g) + 3 H2O(g) → Ir(CH3CH(CH2)CH3)(CO)3* + 12.5 H2(g)", "rev-vdW-DF2": 5.93, "r²SCAN+rVV10": 6.57, "optB88-vdW": 5.63, "RPBE": 8.29, "range": "2.66 eV, 40% of their mean size (0.94 eV without RPBE)", "signs": "agree"}, "in_rev-vdW-DF2": {"bonded": "Ir to 1 Al and 2 Ir; C to 1 Ir (×2)", "bonds_to_the_slab_Å": {"Ir1–Al(s)": [2.42], "Ir1–Ir(s)": [2.85, 2.87], "C15–Ir(s)": [1.89], "C17–Ir(s)": [1.97]}, "own_bonds_Å": {"Ir1–C2": 2.13, "C2–C5": 1.53, "C5–H6": 1.15, "C5–C7": 1.52, "C5–C11": 1.53, "Ir1–C15": 2.44, "C15–O16": 1.17, "Ir1–C17": 2.15, "C17–O18": 1.18, "Ir1–C19": 1.85, "C19–O20": 1.16}, "bader_charge_e": -0.86, "bader_charges_e": {"Ir1": -0.0, "C2": -0.16, "C5": 0.05, "C7": 0.02, "C11": 0.02, "C15": 0.8, "O16": -1.09, "C17": 0.78, "O18": -1.09, "C19": 0.96, "O20": -1.1}, "work_function_eV": {"clean": 5.18, "with_it": 5.13}, "d_band_centre_of_the_bonded_atoms_when_clean_eV": -1.7, "largest_move_of_a_slab_atom_Å": 0.27, "wavenumbers_cm-1": "45 52 64 71 75 86 91 107 124 132 133 165 184 221 225 274 288 311 385 405 421 448 451 454 463 473 515 557 600 735 803 887 921 945 985 1075 1116 1148 1161 1204 1253 1342 1360 1393 1422 1428 1438 1453 1800 1889 2000 2270 2908 2920 2928 2953 2987 2989 2994 3000", "poses_and_their_eV_above_it_on_the_structures_mesh": [["Ir to 1 Al and 2 Ir; C to 1 Ir (×2)", 0.0], ["Ir to 1 Al and 2 Ir; C to 1 Ir (×2)", 0.18], ["Ir to 1 Al and 2 Ir; C to 1 Ir (×2)", 0.28], ["Ir to 2 Al and 2 Ir; C to 1 Ir (×2)", 0.36]], "structure_Å": "Ir1 0.00 0.00 2.06; C2 -1.83 -0.04 3.14; H3 -2.34 -0.98 2.86; H4 -1.58 -0.12 4.21; C5 -2.82 1.12 2.96; H6 -2.97 1.27 1.82; C7 -2.36 2.47 3.49; H8 -2.04 2.38 4.54; H9 -1.53 2.89 2.91; H10 -3.18 3.20 3.46; C11 -4.19 0.73 3.50; H12 -4.92 1.54 3.35; H13 -4.13 0.53 4.58; H14 -4.58 -0.17 3.01; C15 -0.45 -2.39 1.87; O16 -0.44 -2.93 2.91; C17 2.07 -0.56 1.91; O18 2.73 -0.87 2.84; C19 0.56 1.47 3.04; O20 1.00 2.35 3.64; Al(s) -0.64 0.84 -0.12; Ir(s) 1.92 -0.27 -0.03; Ir(s) -0.57 -1.95 0.03"}, "run_times": ["a search for a fragment's poses with the learned potential PET-MAD (132 atoms): 1,326 s on 16 vCPUs (Intel Xeon).", "relaxations with a learned potential, and not DFT (132 atoms): 53 s on one shared H100.", "rev-vdW-DF2 relaxation of a slab, 7 runs (112 to 132 atoms): 81 to 1,476 s each on 16 vCPUs (AMD EPYC, Intel Xeon).", "rev-vdW-DF2 single point on a slab, with a search for lower electronic states, 3 runs (112 to 132 atoms): 55 to 721 s each on 16 vCPUs (AMD EPYC, Intel Xeon).", "r²SCAN+rVV10 single point on a slab, with a search for lower electronic states, 2 runs (112 to 132 atoms): 202 to 278 s each on 16 vCPUs (AMD EPYC).", "optB88-vdW single point on a slab, with a search for lower electronic states, 2 runs (112 to 132 atoms): 74 to 88 s each on 16 vCPUs (AMD EPYC).", "RPBE single point on a slab, with a search for lower electronic states, 2 runs (112 to 132 atoms): 48 to 72 s each on 16 vCPUs (AMD EPYC).", "rev-vdW-DF2 force constants of an adsorbate by finite differences in the DFT code, 4 runs (132 atoms): 874 to 1,524 s each on 16 vCPUs (AMD EPYC, Intel Xeon)."]}